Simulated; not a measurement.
{"formula": "C26H20MnN10O4S2", "space_group": "P-1", "property": "magnetocrystalline anisotropy and orbital moments", "method": {"name": "r²SCAN with spin–orbit coupling, in the projected form, by second variation", "program": "dft", "known_error": "On insulators with first-row d³ or high-spin d⁵ ions in our tests, it missed the measured anisotropy by up to 0.35 meV per magnetic atom. On eight of those in the DFT code, second variation missed by up to 0.13 meV, which was half of that crystal's measured value, and gave the wrong sign for one with a tiny anisotropy. r²SCAN has no unique form for spins that can tilt. On 60 random magnets with small cells, in the DFT code but with older PAW data and coarser k-meshes, the spin–orbit part in its multicollinear form, which we trust less, differed from the projected form's by a median of 21%, and had the other sign for 6. In the projected form, second variation came within 10% of self-consistent runs for 56 of the 58 of those that had both."}, "notes": ["These values belong to the calculated collinear order, which may well not be the real one, and another order would have others.", "The anisotropy is for 0 K, and includes the dipolar energy.", "The remaining notes are on the crystal's structure and ground state.", "Without a U, the gap in r²SCAN+rVV10 of a compound with moments on an open d shell can be several times too narrow.", "r²SCAN+rVV10 can choose the wrong magnetic order, or give one to a crystal that really has none."], "caution": "Some of these results are doubtful; see the notes after them.", "structure": {"cell": {"a": 7.429, "b": 8.452, "c": 11.327, "alpha": 94.24, "beta": 109.17, "gamma": 94.61}, "sites": [["Mn", "1a", 0, 0, 0], ["C", "2i", 0.1264, 0.8431, 0.7769], ["C", "2i", 0.1071, 0.8244, 0.2574], ["C", "2i", 0.1326, 0.6698, 0.0897], ["C", "2i", 0.1628, 0.7059, 0.3358], ["C", "2i", 0.1869, 0.544, 0.16], ["C", "2i", 0.2031, 0.5622, 0.2866], ["C", "2i", 0.2666, 0.437, 0.3658], ["C", "2i", 0.3161, 0.4209, 0.7359], ["C", "2i", 0.3355, 0.3191, 0.5314], ["C", "2i", 0.3394, 0.3985, 0.8595], ["C", "2i", 0.3558, 0.2989, 0.6609], ["C", "2i", 0.4186, 0.1609, 0.7138], ["C", "2i", 0.438, 0.151, 0.8392], ["O", "2i", 0.2814, 0.1435, 0.0966], ["O", "2i", 0.2722, 0.4562, 0.4863], ["N", "2i", 0.116, 0.88, 0.8769], ["N", "2i", 0.0916, 0.8076, 0.136], ["N", "2i", 0.3273, 0.3024, 0.3399], ["N", "2i", 0.372, 0.2257, 0.4471], ["N", "2i", 0.3987, 0.2665, 0.9114], ["H", "2i", 0.0748, 0.9371, 0.2936], ["H", "2i", 0.1226, 0.6633, -0.0082], ["H", "2i", 0.1774, 0.7265, 0.4338], ["H", "2i", 0.2174, 0.4347, 0.1178], ["H", "2i", 0.316, 0.2013, 0.1805], ["H", "2i", 0.2683, 0.5309, 0.6992], ["H", "2i", 0.3447, 0.2, 0.0447], ["H", "2i", 0.3103, 0.4915, 0.9201], ["H", "2i", 0.4518, 0.0639, 0.6593], ["H", "2i", 0.4887, 0.0461, 0.8834], ["S", "2i", 0.1398, 0.7975, 0.6395]], "relaxed_in": "r²SCAN+rVV10", "starting_structure": "a measured one from the Crystallography Open Database"}, "values": {"anisotropy_constant_MJ_per_m3": 0.0017, "anisotropy_energy_meV_per_magnetic_atom": 0.0072, "easy_axis": "[0.35 −0.03 1]", "hard_axis": "[0.80 1 0.15]", "direction_is_clear_of_the_known_error": false, "spin_magnetisation_T": 0.09}, "ground_state": {"method": "r²SCAN+rVV10", "program": "dft", "energy_above_hull_meV_per_atom": 257, "magnetic_order": "ferromagnetic", "kind_of_order_is_decided_in_this_method": false}, "notes_on_the_results": {"notes": ["Spin–orbit coupling is added to the collinear state by second variation. In r²SCAN the spin moments within atomic spheres are Mn 4.14 μB. Without spin–orbit coupling, and on a rough k-mesh, the gap is about 0.7 eV.", "The easiest direction comes out as [0.35 −0.03 1]. Spins along [1 −0.52 0.02] cost 0.0072 meV per magnetic atom more, and along [0.80 1 0.15], the hardest, 0.0162. The barrier between the first two is K = 0.0017 MJ/m³. K is less than semilocal functionals usually miss by in an insulator, so which direction is easier isn't settled.", "In meV per magnetic atom, the energy along [1 −0.52 0.02] less that along [0.35 −0.03 1] is made of +0.0147 from spin–orbit coupling in second variation and −0.0075 from the dipolar fields between the atoms (without a sample's shape). Half the change in each element's spin–orbit energy is Mn +0.0023, C +0.0017, O +0.0038, N −0.0018, H +0.0000, S +0.0084. That splits what two elements cause together equally between them, and would add up to the first part if second order were exact.", "Orbital moments projected on orthogonalised (Löwdin) atomic orbitals are all under 0.002 μB.", "The anisotropy field 2|K|/M would be 0.050 T and the hardness 0.53, but no field, magnetic hardness or energy product is given as a value, since K's sign isn't settled.", "The dipolar part is summed over the spin density of the run without spin–orbit coupling. It leaves out each atom's field on itself, taking an atom to be all the points that lie nearest to it. With touching spheres as the atoms, it would be −0.0043 meV per magnetic atom, in place of −0.0075.", "In its projected form, r²SCAN sees the spin density only along the direction that is being tested, so a tilt of the spins away from that direction has no exchange field.", "The finest k-mesh has 256 points, with a smearing of 0.05 eV. The directions are compared by their free energies at that smearing. The PAW data and the cutoff, of 594 eV, are the defaults of the DFT code.", "The remaining notes are on the crystal's structure and ground state.", "Its volume ends 8% smaller and its cell's a ends 7% shorter than in the measured structure from which it began. The calculation leaves out thermal and zero-point expansion.", "The magnetic order is undecided, since the lowest states are too close to rank with confidence. The spins lie 7.4 Å or more apart and hardly couple, so they would be paramagnetic at all but the lowest temperatures."]}, "run_times": {"this_property": ["r²SCAN single point (63 atoms, 32 k-points, spin-polarised): 40 s on 8 vCPUs (Intel Xeon).", "NumPy and SciPy, dipolar sum over the spin density: 60 s on 8 vCPUs (Intel Xeon).", "r²SCAN single point with force-theorem magnetic anisotropy, continued from the converged state, 2 runs (63 atoms, 32 k-points, spin-polarised): 2.5 min and 6.2 min (256-point k-mesh for the non-self-consistent bands) on 8 vCPUs (Intel Xeon).", "Together these used 83 vCPU-minutes."]}}